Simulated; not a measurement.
{"formula": "RbInW2O8", "space_group": "P-3m1", "property": "Bader charges", "method": {"name": "r²SCAN, with Bader's analysis of the density", "program": "our DFT code", "known_error": "In our tests on over 100 crystals, our DFT code's and VASP's mean charges of an element differed by 0.01 e in the median, and by about 0.3 e at most, in perchlorates, where our DFT code's match a calculation with all the electrons."}, "notes": ["Sites are numbered by element in the order of the structure's list, and are given only where an element's atoms differ by 0.05 e or more.", "A Bader charge is not an oxidation state: in a salt it's usually smaller, and in an alloy it also counts how the atoms share the space.", "Our own script averages the atoms' charges, and gives any maximum of the density on a bond between two like atoms of a non-metal or metalloid to those atoms.", "The values leave out spin–orbit coupling.", "The remaining notes are on the crystal's structure and ground state.", "A real form can lie above another if it is made at high pressure or temperature. DFT can also misrank two forms, as r²SCAN puts rutile above anatase, and hcp Co above bcc.", "In a wide-gap oxide of Ti, V, Nb, Ta, Mo or W, the gap in r²SCAN is typically 0 to 15% below the measured edge of absorption, by our tests."], "caution": "The crystal's structure or ground state is in some doubt; see the notes after the results.", "structure": {"cell": {"a": 5.875, "c": 7.584}, "sites": [["Rb", "1a", 0, 0, 0], ["In", "1b", 0, 0, 0.5], ["W", "2d", "1/3", "2/3", 0.2564], ["O", "2d", "1/3", "2/3", 0.0274], ["O", "6i", 0.1664, 0.8336, 0.3298]], "relaxed_in": "r²SCAN", "starting_structure": "a calculated one from the Materials Project"}, "values": {"mean_charges_e": {"Rb": 0.9, "In": 2.15, "W": 2.97, "O": -1.12}, "charges_of_unlike_sites_e": {"O1": -1.02, "O2": -1.16}, "mean_basin_volumes_Å3": {"Rb": 26.1, "In": 11.3, "W": 12.2, "O": 19.1}}, "ground_state": {"method": "r²SCAN", "program": "our DFT code", "energy_above_hull_meV_per_atom": 18, "magnetic_order": "none"}, "notes_on_the_results": {"notes": ["The basins leave out 5% of the cell, where the density is under 0.001 electrons per bohr³.", "The remaining notes are on the crystal's structure and ground state.", "Another structure of this formula, one built by analogy with a form of RbGdW₂O₈, in space group C2/c, lies 17 meV per atom below the crystal."]}, "run_times": {"this_property": ["Our DFT code, r²SCAN single point with Bader charges (12 atoms, 240 k-points): 15 s on 4 vCPUs (AMD EPYC)."]}}